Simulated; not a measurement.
{"formula": "AgC2N3", "space_group": "P3_121", "property": "surface energy and band edges", "of": {"face": "(0 1 -1 1)", "terminations": ["N, with CN at 0.28 Å, Ag at 0.63 Å, C at 0.74 Å, CN (out of CN2) at 1.00 Å, N at 1.11 Å, CN2 at 1.25 Å, Ag at 1.60 Å and Ag at 2.58 Å beneath it as cut", "N, with CN at 0.28 Å, C at 0.74 Å, N (out of CN2) at 1.29 Å and Ag at 2.58 Å beneath it as cut"]}, "method": {"name": "r²SCAN+rVV10 on a slab", "program": "dft"}, "notes": ["The cut isn't flat, but goes round some atoms.", "The cut breaks 1.2 Ag–N (2.06 Å) bonds per nm², for the two new faces together.", "The slab's two sides differ, so its energy and stress are their means, and any pair of numbers is in the order of the terminations.", "The slab is bare and stoichiometric. A learned potential (PET-OMat) chose its cut.", "The remaining notes are on the crystal's structure and ground state.", "The gap in r²SCAN+rVV10 is typically 20 to 30% too narrow, by our tests."], "caution": "Some of these results are doubtful; see the notes after them.", "values": {"mean_surface_energy_J_per_m2": null, "ionisation_energy_eV": null, "electron_affinity_eV": null}, "structure": {"cell": {"a": 3.415, "c": 23.8}, "sites": [["Ag", "3a", 0.3317, 0, "1/3"], ["C", "6c", 0.0747, 0.492, 0.214], ["N", "3b", 0.2866, 0, "5/6"], ["N", "6c", 0.1435, 0.6335, 0.2598]], "relaxed_in": "r²SCAN+rVV10", "starting_structure": "a calculated one from the Materials Project", "slab": {"atoms": 108, "thickness_A": 17.6, "surface_cell": {"a": 3.41, "b": 24.04, "gamma": 94.1}}}, "ground_state": {"method": "r²SCAN+rVV10", "program": "dft", "energy_above_hull_meV_per_atom": 411, "magnetic_order": "none"}, "notes_on_the_results": {"notes": ["As cut, the slab has an electric field inside, from a polar cut or from charge that passes between its sides, and it wasn't relaxed. Another termination of this face needn't have one. Such a field tilts a slab's levels, and makes its energy depend on its thickness. So its figures are unreliable, and none is given as a value."], "on_the_method": {"known_error": "None applies, since it gives no value."}}, "run_times": {"this_property": ["The learned potential PET-OMat, first guess at the structure, which DFT may not use (18 atoms): 13 s on 4 vCPUs (Intel Xeon).", "The learned potential PET-OMat, screening and relaxations of candidate slabs, 4 runs (at most 128 atoms): from 3.3 min (1 face) to 18 min (15 faces) on 16 vCPUs (AMD EPYC), summing to 28 min.", "r²SCAN+rVV10 relaxation in a fixed cell, 4 runs (cell with vacuum): from 55 s (108 atoms, 3 k-points, 6 steps) to 2.3 min (72 atoms, 5 k-points, 16 steps) on 16 vCPUs (AMD EPYC), summing to 6.1 min.", "r²SCAN+rVV10 single point, 15 runs: from 21 s (72 atoms, 4 k-points, cell with vacuum) to 5.6 min (108 atoms, 48 k-points, cell with vacuum) on 16 vCPUs (AMD EPYC), summing to 25 min.", "r²SCAN+rVV10 single point, 4 runs (18 atoms): from 14 s to 25 s (both of those: 54 k-points) on 4 vCPUs (AMD EPYC), summing to 74 s.", "r²SCAN+rVV10 single point with band energies, 2 runs (cell with vacuum): 1.9 min (108 atoms, 6 k-points, bands at 16 k-points) and 4.3 min (162 atoms, 4 k-points, bands at 14 k-points) on 16 vCPUs.", "r²SCAN+rVV10 single point with band energies (18 atoms, 36 k-points, bands at 1 k-point): 7 s on 4 vCPUs (AMD EPYC).", "HSE06 single point with band energies (18 atoms, 36 k-points, bands at 2 k-points): 34 s on 16 vCPUs (AMD EPYC).", "HSE06 single point (72 atoms, 4 k-points, cell with vacuum): 53 min on 16 vCPUs (Intel Xeon).", "HSE06 single point (108 atoms, 3 k-points, cell with vacuum): 36 min on 32 vCPUs (AMD EPYC).", "Together these used 51 vCPU-hours.", "These runs were for 5 cuts of its faces together."]}}